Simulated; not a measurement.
{"material": "amorphous Ca₀.₇Al₀.₃O₀.₈₄N₀.₂₁ on GaN", "family": "amorphous insulators on GaN and silicon carbide", "design": {"channel": "GaN", "host": "Ca", "guest": "Al", "share": 0.3, "nitrogen": 0.2}, "what": "one periodic stack of amorphous Ca₀.₇Al₀.₃O₀.₈₄N₀.₂₁ and GaN(0001), with two interfaces", "formula": "Al18Ca42Ga120H18N134O57", "method": "Quenched from the melt with the learned potential PET-MAD, and partly relaxed in r²SCAN with the channel's inner planes held. The barriers use this stack's line-up, HSE06 edges for the channel, and dielectric-dependent PBE0 edges for the vibrating glass. The channel is two mirrored halves, whose backs are capped with hydrogen and face each other across a gap.", "check_against_measurements": {"summary": "Barriers for holes were compared with 18 photoemission values from three groups, mostly of simple oxides on GaN. A change of insulator within one group's values was 0.63 eV off, against 1.03 eV for predicting no change, but among the metal oxides alone it was hardly better than predicting no change. Barriers for electrons failed the same check (1.6 eV off, no better than no change), and oxynitrides, the interface's own dipole and the other properties are unchecked.", "properties": {"barrier for holes": {"bar": "missed, with an error in a change of 0.63 eV, where 0.5 was allowed and predicting no change gives 1.03", "least_change_taken_as_resolved": "0.65 eV"}}, "failed": {"barrier for electrons": "an error in a change of 1.63 eV, against a bar of 0.50 and 1.60 for predicting no change"}}, "known_limit": "Against 12 measured cases on GaN and SiC, ten of this method's conduction edges were within about 0.8 eV, as often high as low. MgO's was about 3 eV too low, and that of an oxide of Al and Ti 1.5 eV too high. So a change in the barrier for electrons between insulators was no better than predicting none.", "caveats": ["By our own rule, a cell is partly crystallised if its cations' strongest Bragg peak is over half a perfect crystal's. Glassy ones have 0.15 to 0.4 of it, and some lie between.", "The hybrid's gaps of these glasses can miss those of real films by about 2 eV either way. Silica's is 9.9 eV against a measured 8.9 (Afanas'ev and Stesmans, 2000), and MgO's barriers on GaN are 2.3 eV for holes and 0.1 for electrons, against a measured 1.2 and 2.8 (Supardan and colleagues, 2019)."], "quench_ps": 13.8, "partly_crystallised": false, "strongest_bragg_peak_of_the_cations": 0.191, "barriers_ev": {"electrons": 1.849, "holes": -1.165}, "r2scan_gap_at_one_k_point_ev": 0.135, "largest_force_left_ev_angstrom": 1.302, "structure_from_learned_potential": {"lattice_angstrom": [[9.567, 5.524, 0.0], [-9.567, 5.524, 0.0], [0.0, 0.0, 52.69]], "sites_fractional": [["Ga", 0.001, 0.4944, 0.5344], ["Ga", 0.1668, 0.8309, 0.5301], ["Ga", 0.0028, 0.996, 0.5374], ["Ga", 0.1759, 0.3262, 0.5361], ["Ga", 0.3312, 0.668, 0.5339], ["Ga", 0.3495, 0.163, 0.5338], ["Ga", 0.4983, 0.5022, 0.525], ["Ga", 0.6694, 0.842, 0.5271], ["Ga", 0.5015, 0.0212, 0.5326], ["Ga", 0.6494, 0.3122, 0.5329], ["Ga", 0.8328, 0.6643, 0.5297], ["Ga", 0.8402, 0.1704, 0.5358], ["N", 0.1644, 0.6613, 0.5202], ["N", 0.331, 0.9949, 0.5183], ["N", 0.1746, 0.1602, 0.5228], ["N", 0.3326, 0.5031, 0.5202], ["N", 0.4992, 0.8409, 0.5231], ["N", 0.5007, 0.3385, 0.5187], ["N", 0.6656, 0.671, 0.5197], ["N", 0.8407, 0.0036, 0.5214], ["N", 0.6771, 0.1657, 0.5191], ["N", 0.8265, 0.488, 0.5225], ["N", 0.9989, 0.8321, 0.5194], ["N", 0.0084, 0.3315, 0.5219], ["Ga", 0.1654, 0.6653, 0.4833], ["Ga", 0.3328, 0.9997, 0.4822], ["Ga", 0.1677, 0.1655, 0.4849], ["Ga", 0.3297, 0.4993, 0.4828], ["Ga", 0.4977, 0.8344, 0.4833], ["Ga", 0.4997, 0.3316, 0.4819], ["Ga", 0.6679, 0.6676, 0.4814], ["Ga", 0.8378, 0.004, 0.4836], ["Ga", 0.6691, 0.1664, 0.4829], ["Ga", 0.8329, 0.4966, 0.4839], ["Ga", 0.001, 0.8355, 0.483], ["Ga", 0.0011, 0.3328, 0.4846], ["N", 0.0, 0.5, 0.4711], ["N", 0.1667, 0.8333, 0.4711], ["N", 0.0, 0.0, 0.4711], ["N", 0.1667, 0.3333, 0.4711], ["N", 0.3333, 0.6667, 0.4711], ["N", 0.3333, 0.1667, 0.4711], ["N", 0.5, 0.5, 0.4711], ["N", 0.6667, 0.8333, 0.4711], ["N", 0.5, 0.0, 0.4711], ["N", 0.6667, 0.3333, 0.4711], ["N", 0.8333, 0.6667, 0.4711], ["N", 0.8333, 0.1667, 0.4711], ["Ga", 0.0, 0.5, 0.4339], ["Ga", 0.1667, 0.8333, 0.4339], ["Ga", 0.0, 0.0, 0.4339], ["Ga", 0.1667, 0.3333, 0.4339], ["Ga", 0.3333, 0.6667, 0.4339], ["Ga", 0.3333, 0.1667, 0.4339], ["Ga", 0.5, 0.5, 0.4339], ["Ga", 0.6667, 0.8333, 0.4339], ["Ga", 0.5, 0.0, 0.4339], ["Ga", 0.6667, 0.3333, 0.4339], ["Ga", 0.8333, 0.6667, 0.4339], ["Ga", 0.8333, 0.1667, 0.4339], ["N", 0.1667, 0.6667, 0.4218], ["N", 0.3333, 1.0, 0.4218], ["N", 0.1667, 0.1667, 0.4218], ["N", 0.3333, 0.5, 0.4218], ["N", 0.5, 0.8333, 0.4218], ["N", 0.5, 0.3333, 0.4218], ["N", 0.6667, 0.6667, 0.4218], ["N", 0.8333, 1.0, 0.4218], ["N", 0.6667, 0.1667, 0.4218], ["N", 0.8333, 0.5, 0.4218], ["N", 0.0, 0.8333, 0.4218], ["N", 1.0, 0.3333, 0.4218], ["Ga", 0.1667, 0.6667, 0.3846], ["Ga", 0.3333, 1.0, 0.3846], ["Ga", 0.1667, 0.1667, 0.3846], ["Ga", 0.3333, 0.5, 0.3846], ["Ga", 0.5, 0.8333, 0.3846], ["Ga", 0.5, 0.3333, 0.3846], ["Ga", 0.6667, 0.6667, 0.3846], ["Ga", 0.8333, 1.0, 0.3846], ["Ga", 0.6667, 0.1667, 0.3846], ["Ga", 0.8333, 0.5, 0.3846], ["Ga", 0.0, 0.8333, 0.3846], ["Ga", 1.0, 0.3333, 0.3846], ["N", 0.0, 0.5, 0.3725], ["N", 0.1667, 0.8333, 0.3725], ["N", 0.0, 0.0, 0.3725], ["N", 0.1667, 0.3333, 0.3725], ["N", 0.3333, 0.6667, 0.3725], ["N", 0.3333, 0.1667, 0.3725], ["N", 0.5, 0.5, 0.3725], ["N", 0.6667, 0.8333, 0.3725], ["N", 0.5, 0.0, 0.3725], ["N", 0.6667, 0.3333, 0.3725], ["N", 0.8333, 0.6667, 0.3725], ["N", 0.8333, 0.1667, 0.3725], ["Ga", 0.0, 0.5, 0.3353], ["Ga", 0.1667, 0.8333, 0.3353], ["Ga", 0.0, 0.0, 0.3353], ["Ga", 0.1667, 0.3333, 0.3353], ["Ga", 0.3333, 0.6667, 0.3353], ["Ga", 0.3333, 0.1667, 0.3353], ["Ga", 0.5, 0.5, 0.3353], ["Ga", 0.6667, 0.8333, 0.3353], ["Ga", 0.5, 0.0, 0.3353], ["Ga", 0.6667, 0.3333, 0.3353], ["Ga", 0.8333, 0.6667, 0.3353], ["Ga", 0.8333, 0.1667, 0.3353], ["N", 0.1667, 0.6667, 0.3232], ["N", 0.3333, 1.0, 0.3232], ["N", 0.1667, 0.1667, 0.3232], ["N", 0.3333, 0.5, 0.3232], ["N", 0.5, 0.8333, 0.3232], ["N", 0.5, 0.3333, 0.3232], ["N", 0.6667, 0.6667, 0.3232], ["N", 0.8333, 1.0, 0.3232], ["N", 0.6667, 0.1667, 0.3232], ["N", 0.8333, 0.5, 0.3232], ["N", 0.0, 0.8333, 0.3232], ["N", 1.0, 0.3333, 0.3232], ["H", 0.3333, 1.0, 0.3038], ["H", 0.1667, 0.1667, 0.3038], ["H", 0.3333, 0.5, 0.3038], ["H", 0.5, 0.8333, 0.3038], ["H", 0.6667, 0.6667, 0.3038], ["H", 0.6667, 0.1667, 0.3038], ["H", 0.8333, 0.5, 0.3038], ["H", 0.0, 0.8333, 0.3038], ["H", 1.0, 0.3333, 0.3038], ["Ga", 0.0069, 0.5057, 0.9981], ["Ga", 0.1669, 0.8323, 0.0], ["Ga", 0.9956, 0.0019, 0.9985], ["Ga", 0.1721, 0.334, 0.0061], ["Ga", 0.3407, 0.6699, 0.0018], ["Ga", 0.3328, 0.1678, 0.9953], ["Ga", 0.5192, 0.5, 0.0001], ["Ga", 0.6688, 0.8376, 0.0007], ["Ga", 0.5014, 0.005, 0.9986], ["Ga", 0.6677, 0.3525, 0.0009], ["Ga", 0.8119, 0.646, 0.0015], ["Ga", 0.8339, 0.1722, 0.0028], ["N", 0.1703, 0.6673, 0.0126], ["N", 0.3326, 0.0023, 0.0105], ["N", 0.166, 0.1629, 0.0115], ["N", 0.3437, 0.5001, 0.0112], ["N", 0.5042, 0.8415, 0.0123], ["N", 0.4897, 0.3236, 0.0133], ["N", 0.6647, 0.6743, 0.0143], ["N", 0.8346, 0.0047, 0.013], ["N", 0.6657, 0.1766, 0.0111], ["N", 0.8448, 0.5001, 0.0137], ["N", 0.9913, 0.8274, 0.0094], ["N", 0.0061, 0.3394, 0.0117], ["Ga", 0.1662, 0.6666, 0.0493], ["Ga", 0.3339, 0.0012, 0.0482], ["Ga", 0.1674, 0.1639, 0.0493], ["Ga", 0.3369, 0.5017, 0.0497], ["Ga", 0.5014, 0.8355, 0.0493], ["Ga", 0.4976, 0.331, 0.0495], ["Ga", 0.6664, 0.6679, 0.0504], ["Ga", 0.8337, 0.9996, 0.0496], ["Ga", 0.6651, 0.1678, 0.049], ["Ga", 0.8352, 0.4998, 0.05], ["Ga", 0.9985, 0.8321, 0.0483], ["Ga", 0.9997, 0.3351, 0.0499], ["N", 0.0, 0.5, 0.0614], ["N", 0.1667, 0.8333, 0.0614], ["N", 0.0, 0.0, 0.0614], ["N", 0.1667, 0.3333, 0.0614], ["N", 0.3333, 0.6667, 0.0614], ["N", 0.3333, 0.1667, 0.0614], ["N", 0.5, 0.5, 0.0614], ["N", 0.6667, 0.8333, 0.0614], ["N", 0.5, 0.0, 0.0614], ["N", 0.6667, 0.3333, 0.0614], ["N", 0.8333, 0.6667, 0.0614], ["N", 0.8333, 0.1667, 0.0614], ["Ga", 0.0, 0.5, 0.0986], ["Ga", 0.1667, 0.8333, 0.0986], ["Ga", 0.0, 0.0, 0.0986], ["Ga", 0.1667, 0.3333, 0.0986], ["Ga", 0.3333, 0.6667, 0.0986], ["Ga", 0.3333, 0.1667, 0.0986], ["Ga", 0.5, 0.5, 0.0986], ["Ga", 0.6667, 0.8333, 0.0986], ["Ga", 0.5, 0.0, 0.0986], ["Ga", 0.6667, 0.3333, 0.0986], ["Ga", 0.8333, 0.6667, 0.0986], ["Ga", 0.8333, 0.1667, 0.0986], ["N", 0.1667, 0.6667, 0.1107], ["N", 0.3333, 1.0, 0.1107], ["N", 0.1667, 0.1667, 0.1107], ["N", 0.3333, 0.5, 0.1107], ["N", 0.5, 0.8333, 0.1107], ["N", 0.5, 0.3333, 0.1107], ["N", 0.6667, 0.6667, 0.1107], ["N", 0.8333, 1.0, 0.1107], ["N", 0.6667, 0.1667, 0.1107], ["N", 0.8333, 0.5, 0.1107], ["N", 0.0, 0.8333, 0.1107], ["N", 1.0, 0.3333, 0.1107], ["Ga", 0.1667, 0.6667, 0.1479], ["Ga", 0.3333, 1.0, 0.1479], ["Ga", 0.1667, 0.1667, 0.1479], ["Ga", 0.3333, 0.5, 0.1479], ["Ga", 0.5, 0.8333, 0.1479], ["Ga", 0.5, 0.3333, 0.1479], ["Ga", 0.6667, 0.6667, 0.1479], ["Ga", 0.8333, 1.0, 0.1479], ["Ga", 0.6667, 0.1667, 0.1479], ["Ga", 0.8333, 0.5, 0.1479], ["Ga", 0.0, 0.8333, 0.1479], ["Ga", 1.0, 0.3333, 0.1479], ["N", 0.0, 0.5, 0.16], ["N", 0.1667, 0.8333, 0.16], ["N", 0.0, 0.0, 0.16], ["N", 0.1667, 0.3333, 0.16], ["N", 0.3333, 0.6667, 0.16], ["N", 0.3333, 0.1667, 0.16], ["N", 0.5, 0.5, 0.16], ["N", 0.6667, 0.8333, 0.16], ["N", 0.5, 0.0, 0.16], ["N", 0.6667, 0.3333, 0.16], ["N", 0.8333, 0.6667, 0.16], ["N", 0.8333, 0.1667, 0.16], ["Ga", 0.0, 0.5, 0.1972], ["Ga", 0.1667, 0.8333, 0.1972], ["Ga", 0.0, 0.0, 0.1972], ["Ga", 0.1667, 0.3333, 0.1972], ["Ga", 0.3333, 0.6667, 0.1972], ["Ga", 0.3333, 0.1667, 0.1972], ["Ga", 0.5, 0.5, 0.1972], ["Ga", 0.6667, 0.8333, 0.1972], ["Ga", 0.5, 0.0, 0.1972], ["Ga", 0.6667, 0.3333, 0.1972], ["Ga", 0.8333, 0.6667, 0.1972], ["Ga", 0.8333, 0.1667, 0.1972], ["N", 0.1667, 0.6667, 0.2093], ["N", 0.3333, 1.0, 0.2093], ["N", 0.1667, 0.1667, 0.2093], ["N", 0.3333, 0.5, 0.2093], ["N", 0.5, 0.8333, 0.2093], ["N", 0.5, 0.3333, 0.2093], ["N", 0.6667, 0.6667, 0.2093], ["N", 0.8333, 1.0, 0.2093], ["N", 0.6667, 0.1667, 0.2093], ["N", 0.8333, 0.5, 0.2093], ["N", 0.0, 0.8333, 0.2093], ["N", 1.0, 0.3333, 0.2093], ["H", 0.3333, 1.0, 0.2287], ["H", 0.1667, 0.1667, 0.2287], ["H", 0.3333, 0.5, 0.2287], ["H", 0.5, 0.8333, 0.2287], ["H", 0.6667, 0.6667, 0.2287], ["H", 0.6667, 0.1667, 0.2287], ["H", 0.8333, 0.5, 0.2287], ["H", 0.0, 0.8333, 0.2287], ["H", 1.0, 0.3333, 0.2287], ["O", 0.3735, 0.5899, 0.6992], ["O", 0.827, 0.8621, 0.6405], ["O", 0.7934, 0.4147, 0.6593], ["O", 0.6905, 0.1036, 0.7848], ["Al", 0.8248, 0.0093, 0.9538], ["O", 0.2649, 0.0525, 0.6538], ["O", 0.1192, 0.9601, 0.9212], ["O", 0.9169, 0.0507, 0.7433], ["N", 0.6448, 0.633, 0.6798], ["O", 0.1668, 0.8154, 0.9649], ["O", 0.8256, 0.3728, 0.877], ["Ca", 0.2574, 0.8715, 0.7608], ["Ca", 0.1162, 0.48, 0.706], ["O", 0.5539, 0.5876, 0.8078], ["Al", 0.2704, 0.7208, 0.6569], ["N", 0.981, 0.9638, 0.5729], ["Al", 0.9258, 0.5374, 0.8644], ["Ca", 0.0068, 0.1546, 0.5935], ["O", 0.7392, 0.1664, 0.7251], ["Al", 0.1533, 0.0781, 0.9461], ["Ca", 0.5273, 0.9876, 0.7074], ["Al", 0.9473, 0.5592, 0.6721], ["Ca", 0.7706, 0.5974, 0.7153], ["O", 0.9025, 0.6578, 0.8475], ["Al", 0.1935, 0.6738, 0.9542], ["O", 0.2615, 0.8314, 0.6337], ["O", 0.9154, 0.9189, 0.6921], ["Ca", 0.7977, 0.4971, 0.5869], ["N", 0.2781, 0.0702, 0.8215], ["O", 0.5326, 0.3045, 0.7857], ["O", 0.5215, 0.0502, 0.629], ["Ca", 0.5036, 0.8205, 0.9384], ["Ca", 0.1862, 0.7232, 0.597], ["O", 0.4739, 0.0612, 0.752], ["N", 0.9874, 0.0138, 0.9621], ["N", 0.0173, 0.3374, 0.7543], ["O", 0.4184, 0.6896, 0.6496], ["Ca", 0.9094, 0.4818, 0.919], ["Ca", 0.7132, 0.3108, 0.6986], ["Ca", 0.6314, 0.4892, 0.6418], ["Ca", 0.6346, 0.9255, 0.6403], ["Ca", 0.0954, 0.1035, 0.7117], ["O", 0.8355, 0.6768, 0.5639], ["O", 0.2574, 0.2599, 0.6847], ["Al", 0.9117, 0.2018, 0.7306], ["N", 0.5994, 0.3829, 0.729], ["O", 0.6869, 0.8486, 0.9655], ["O", 0.3367, 0.8669, 0.6794], ["O", 0.7038, 0.3224, 0.6147], ["Ca", 0.6761, 0.149, 0.8931], ["Ca", 0.139, 0.8085, 0.704], ["O", 0.2693, 0.7336, 0.9248], ["Ca", 0.4849, 0.0983, 0.8057], ["O", 0.0268, 0.5284, 0.9622], ["Ca", 0.9105, 0.1245, 0.7845], ["Ca", 0.9697, 0.8763, 0.7626], ["Ca", 0.6251, 0.0956, 0.59], ["Ca", 0.4395, 0.4243, 0.7042], ["Al", 0.6849, 0.1357, 0.9482], ["Al", 0.2581, 0.2055, 0.6532], ["Al", 0.5544, 0.9706, 0.7667], ["Ca", 0.7402, 0.8733, 0.7221], ["O", 0.733, 0.0339, 0.9274], ["O", 0.6143, 0.8667, 0.5995], ["O", 0.4686, 0.975, 0.9004], ["Al", 0.1934, 0.3742, 0.7682], ["O", 0.9461, 0.7192, 0.6685], ["O", 0.5892, 0.5505, 0.6015], ["O", 0.1626, 0.8369, 0.5647], ["O", 0.3395, 0.4064, 0.7469], ["Al", 0.3891, 0.9992, 0.653], ["O", 0.4209, 0.8765, 0.7897], ["O", 0.0542, 0.6363, 0.8864], ["N", 0.5038, 0.1716, 0.5578], ["O", 0.5226, 0.0166, 0.9625], ["O", 0.2729, 0.7275, 0.8408], ["Al", 0.0023, 0.8128, 0.5752], ["Ca", 0.4464, 0.652, 0.6032], ["Ca", 0.0636, 0.5584, 0.7656], ["O", 0.8482, 0.6428, 0.9185], ["O", 0.7968, 0.1673, 0.6422], ["Ca", 0.9503, 0.3889, 0.6295], ["O", 0.7597, 0.7119, 0.7487], ["Ca", 0.5761, 0.5171, 0.7657], ["N", 0.1787, 0.2471, 0.7925], ["Ca", 0.9449, 0.7745, 0.9503], ["O", 0.3384, 0.6719, 0.9676], ["O", 0.6916, 0.2726, 0.9312], ["Ca", 0.3321, 0.9711, 0.9325], ["O", 0.0181, 0.4976, 0.5704], ["O", 0.2024, 0.6967, 0.7332], ["O", 0.8255, 0.1606, 0.9679], ["Ca", 0.0647, 0.8867, 0.6361], ["O", 0.2559, 0.5511, 0.7788], ["N", 0.6689, 0.5018, 0.9768], ["Ca", 0.7659, 0.791, 0.5974], ["Ca", 0.3905, 0.6841, 0.8101], ["Ca", 0.3798, 0.2057, 0.7502], ["O", 0.9764, 0.7231, 0.6049], ["Ca", 0.9799, 0.7911, 0.8896], ["O", 0.9952, 0.2416, 0.7008], ["Al", 0.8189, 0.7818, 0.6701], ["O", 0.9313, 0.5345, 0.7057], ["N", 0.205, 0.3397, 0.5715], ["Ca", 0.2923, 0.7673, 0.8814], ["Ca", 0.9295, 0.1038, 0.6644], ["O", 0.1819, 0.5128, 0.6117], ["N", 0.1075, 0.5567, 0.6635], ["Ca", 0.4003, 0.3425, 0.8126], ["O", 0.3117, 0.6473, 0.5688], ["Al", 0.6622, 0.213, 0.643], ["Al", 0.1318, 0.0822, 0.8082], ["Ca", 0.2408, 0.4387, 0.6496], ["Ca", 0.375, 0.649, 0.7409], ["N", 0.3293, 0.1786, 0.9586], ["Al", 0.516, 0.697, 0.6789], ["O", 0.5522, 0.1491, 0.6718], ["O", 0.6198, 0.879, 0.6847], ["Ca", 0.56, 0.3682, 0.9426], ["O", 0.0547, 0.7413, 0.7832], ["N", 0.9504, 0.9446, 0.805], ["O", 0.557, 0.8621, 0.7431], ["O", 0.403, 0.3552, 0.6388], ["N", 0.1077, 0.1938, 0.6354], ["O", 0.1714, 0.9776, 0.7349], ["Al", 0.168, 0.4778, 0.5788], ["Ca", 0.7916, 0.7177, 0.8154], ["Ca", 0.1475, 0.8152, 0.8219], ["Ca", 0.3874, 0.323, 0.5963], ["Ca", 0.6854, 0.2707, 0.7578], ["O", 0.8303, 0.1711, 0.5702]]}, "structure_after_r2scan": {"lattice_angstrom": [[9.567, 5.524, 0.0], [-9.567, 5.524, 0.0], [0.0, 0.0, 52.69]], "sites_fractional": [["Ga", 0.9999, 0.4928, 0.5351], ["Ga", 0.1616, 0.8277, 0.5314], ["Ga", 0.9959, 0.9911, 0.537], ["Ga", 0.1713, 0.3239, 0.5361], ["Ga", 0.3307, 0.6674, 0.5344], ["Ga", 0.3493, 0.1612, 0.5346], ["Ga", 0.4954, 0.5, 0.5257], ["Ga", 0.6704, 0.8407, 0.5279], ["Ga", 0.5005, 0.0197, 0.5329], ["Ga", 0.6488, 0.3101, 0.5333], ["Ga", 0.8292, 0.6571, 0.5303], ["Ga", 0.835, 0.1673, 0.535], ["N", 0.164, 0.6612, 0.5207], ["N", 0.3267, 0.9906, 0.5189], ["N", 0.1723, 0.1576, 0.5231], ["N", 0.3301, 0.5014, 0.5204], ["N", 0.4993, 0.8393, 0.5231], ["N", 0.4992, 0.3372, 0.519], ["N", 0.6641, 0.6686, 0.52], ["N", 0.8385, 0.0026, 0.5206], ["N", 0.6738, 0.1638, 0.5185], ["N", 0.8262, 0.4845, 0.522], ["N", 0.9942, 0.8273, 0.5196], ["N", 0.0053, 0.3294, 0.5217], ["Ga", 0.1653, 0.6656, 0.4839], ["Ga", 0.332, 0.9989, 0.4829], ["Ga", 0.1676, 0.1649, 0.4854], ["Ga", 0.3294, 0.4994, 0.4832], ["Ga", 0.4979, 0.8346, 0.4839], ["Ga", 0.4997, 0.3316, 0.4823], ["Ga", 0.6679, 0.6676, 0.482], ["Ga", 0.837, 0.0035, 0.4835], ["Ga", 0.6686, 0.1664, 0.4828], ["Ga", 0.8329, 0.4959, 0.4843], ["Ga", 0.0005, 0.8347, 0.4834], ["Ga", 0.0007, 0.3327, 0.4848], ["N", 0.0, 0.5, 0.4711], ["N", 0.1667, 0.8333, 0.4711], ["N", 0.0, 0.0, 0.4711], ["N", 0.1667, 0.3333, 0.4711], ["N", 0.3333, 0.6667, 0.4711], ["N", 0.3333, 0.1667, 0.4711], ["N", 0.5, 0.5, 0.4711], ["N", 0.6667, 0.8333, 0.4711], ["N", 0.5, 0.0, 0.4711], ["N", 0.6667, 0.3333, 0.4711], ["N", 0.8333, 0.6667, 0.4711], ["N", 0.8333, 0.1667, 0.4711], ["Ga", 0.0, 0.5, 0.4339], ["Ga", 0.1667, 0.8333, 0.4339], ["Ga", 0.0, 0.0, 0.4339], ["Ga", 0.1667, 0.3333, 0.4339], ["Ga", 0.3333, 0.6667, 0.4339], ["Ga", 0.3333, 0.1667, 0.4339], ["Ga", 0.5, 0.5, 0.4339], ["Ga", 0.6667, 0.8333, 0.4339], ["Ga", 0.5, 0.0, 0.4339], ["Ga", 0.6667, 0.3333, 0.4339], ["Ga", 0.8333, 0.6667, 0.4339], ["Ga", 0.8333, 0.1667, 0.4339], ["N", 0.1667, 0.6667, 0.4218], ["N", 0.3333, 1.0, 0.4218], ["N", 0.1667, 0.1667, 0.4218], ["N", 0.3333, 0.5, 0.4218], ["N", 0.5, 0.8333, 0.4218], ["N", 0.5, 0.3333, 0.4218], ["N", 0.6667, 0.6667, 0.4218], ["N", 0.8333, 1.0, 0.4218], ["N", 0.6667, 0.1667, 0.4218], ["N", 0.8333, 0.5, 0.4218], ["N", 0.0, 0.8333, 0.4218], ["N", 1.0, 0.3333, 0.4218], ["Ga", 0.1667, 0.6667, 0.3846], ["Ga", 0.3333, 1.0, 0.3846], ["Ga", 0.1667, 0.1667, 0.3846], ["Ga", 0.3333, 0.5, 0.3846], ["Ga", 0.5, 0.8333, 0.3846], ["Ga", 0.5, 0.3333, 0.3846], ["Ga", 0.6667, 0.6667, 0.3846], ["Ga", 0.8333, 1.0, 0.3846], ["Ga", 0.6667, 0.1667, 0.3846], ["Ga", 0.8333, 0.5, 0.3846], ["Ga", 0.0, 0.8333, 0.3846], ["Ga", 1.0, 0.3333, 0.3846], ["N", 0.0, 0.5, 0.3725], ["N", 0.1667, 0.8333, 0.3725], ["N", 0.0, 0.0, 0.3725], ["N", 0.1667, 0.3333, 0.3725], ["N", 0.3333, 0.6667, 0.3725], ["N", 0.3333, 0.1667, 0.3725], ["N", 0.5, 0.5, 0.3725], ["N", 0.6667, 0.8333, 0.3725], ["N", 0.5, 0.0, 0.3725], ["N", 0.6667, 0.3333, 0.3725], ["N", 0.8333, 0.6667, 0.3725], ["N", 0.8333, 0.1667, 0.3725], ["Ga", 0.0, 0.5, 0.3353], ["Ga", 0.1667, 0.8333, 0.3353], ["Ga", 0.0, 0.0, 0.3353], ["Ga", 0.1667, 0.3333, 0.3353], ["Ga", 0.3333, 0.6667, 0.3353], ["Ga", 0.3333, 0.1667, 0.3353], ["Ga", 0.5, 0.5, 0.3353], ["Ga", 0.6667, 0.8333, 0.3353], ["Ga", 0.5, 0.0, 0.3353], ["Ga", 0.6667, 0.3333, 0.3353], ["Ga", 0.8333, 0.6667, 0.3353], ["Ga", 0.8333, 0.1667, 0.3353], ["N", 0.1667, 0.6667, 0.3232], ["N", 0.3333, 1.0, 0.3232], ["N", 0.1667, 0.1667, 0.3232], ["N", 0.3333, 0.5, 0.3232], ["N", 0.5, 0.8333, 0.3232], ["N", 0.5, 0.3333, 0.3232], ["N", 0.6667, 0.6667, 0.3232], ["N", 0.8333, 1.0, 0.3232], ["N", 0.6667, 0.1667, 0.3232], ["N", 0.8333, 0.5, 0.3232], ["N", 0.0, 0.8333, 0.3232], ["N", 1.0, 0.3333, 0.3232], ["H", 0.3333, 1.0, 0.3038], ["H", 0.1667, 0.1667, 0.3038], ["H", 0.3333, 0.5, 0.3038], ["H", 0.5, 0.8333, 0.3038], ["H", 0.6667, 0.6667, 0.3038], ["H", 0.6667, 0.1667, 0.3038], ["H", 0.8333, 0.5, 0.3038], ["H", 0.0, 0.8333, 0.3038], ["H", 1.0, 0.3333, 0.3038], ["Ga", 0.009, 0.5087, 0.9973], ["Ga", 0.1694, 0.8347, 0.9995], ["Ga", 0.9964, 0.0036, 0.9982], ["Ga", 0.173, 0.3349, 0.0053], ["Ga", 0.342, 0.6712, 0.0011], ["Ga", 0.3348, 0.1709, 0.9947], ["Ga", 0.5203, 0.5007, 0.9999], ["Ga", 0.6698, 0.8392, 0.0004], ["Ga", 0.503, 0.0071, 0.9979], ["Ga", 0.6682, 0.3538, 0.0005], ["Ga", 0.8126, 0.6467, 0.001], ["Ga", 0.8348, 0.1742, 0.0022], ["N", 0.1722, 0.6694, 0.0123], ["N", 0.3349, 0.0045, 0.0103], ["N", 0.1672, 0.1645, 0.0115], ["N", 0.3446, 0.5014, 0.011], ["N", 0.5051, 0.843, 0.012], ["N", 0.4911, 0.3251, 0.0134], ["N", 0.666, 0.6759, 0.0142], ["N", 0.8355, 0.0068, 0.0129], ["N", 0.6668, 0.1779, 0.011], ["N", 0.8463, 0.5013, 0.0135], ["N", 0.9928, 0.8286, 0.0092], ["N", 0.0073, 0.3414, 0.0113], ["Ga", 0.1663, 0.6668, 0.049], ["Ga", 0.3343, 0.0017, 0.0479], ["Ga", 0.1675, 0.1643, 0.0491], ["Ga", 0.337, 0.5018, 0.0494], ["Ga", 0.5014, 0.8358, 0.049], ["Ga", 0.4977, 0.3311, 0.0495], ["Ga", 0.6665, 0.6681, 0.0502], ["Ga", 0.8337, 0.9999, 0.0494], ["Ga", 0.665, 0.1681, 0.0487], ["Ga", 0.8354, 0.4999, 0.0498], ["Ga", 0.9985, 0.8321, 0.048], ["Ga", 0.9999, 0.3354, 0.0495], ["N", 0.0, 0.5, 0.0614], ["N", 0.1667, 0.8333, 0.0614], ["N", 0.0, 0.0, 0.0614], ["N", 0.1667, 0.3333, 0.0614], ["N", 0.3333, 0.6667, 0.0614], ["N", 0.3333, 0.1667, 0.0614], ["N", 0.5, 0.5, 0.0614], ["N", 0.6667, 0.8333, 0.0614], ["N", 0.5, 0.0, 0.0614], ["N", 0.6667, 0.3333, 0.0614], ["N", 0.8333, 0.6667, 0.0614], ["N", 0.8333, 0.1667, 0.0614], ["Ga", 0.0, 0.5, 0.0986], ["Ga", 0.1667, 0.8333, 0.0986], ["Ga", 0.0, 0.0, 0.0986], ["Ga", 0.1667, 0.3333, 0.0986], ["Ga", 0.3333, 0.6667, 0.0986], ["Ga", 0.3333, 0.1667, 0.0986], ["Ga", 0.5, 0.5, 0.0986], ["Ga", 0.6667, 0.8333, 0.0986], ["Ga", 0.5, 0.0, 0.0986], ["Ga", 0.6667, 0.3333, 0.0986], ["Ga", 0.8333, 0.6667, 0.0986], ["Ga", 0.8333, 0.1667, 0.0986], ["N", 0.1667, 0.6667, 0.1107], ["N", 0.3333, 1.0, 0.1107], ["N", 0.1667, 0.1667, 0.1107], ["N", 0.3333, 0.5, 0.1107], ["N", 0.5, 0.8333, 0.1107], ["N", 0.5, 0.3333, 0.1107], ["N", 0.6667, 0.6667, 0.1107], ["N", 0.8333, 1.0, 0.1107], ["N", 0.6667, 0.1667, 0.1107], ["N", 0.8333, 0.5, 0.1107], ["N", 0.0, 0.8333, 0.1107], ["N", 1.0, 0.3333, 0.1107], ["Ga", 0.1667, 0.6667, 0.1479], ["Ga", 0.3333, 1.0, 0.1479], ["Ga", 0.1667, 0.1667, 0.1479], ["Ga", 0.3333, 0.5, 0.1479], ["Ga", 0.5, 0.8333, 0.1479], ["Ga", 0.5, 0.3333, 0.1479], ["Ga", 0.6667, 0.6667, 0.1479], ["Ga", 0.8333, 1.0, 0.1479], ["Ga", 0.6667, 0.1667, 0.1479], ["Ga", 0.8333, 0.5, 0.1479], ["Ga", 0.0, 0.8333, 0.1479], ["Ga", 1.0, 0.3333, 0.1479], ["N", 0.0, 0.5, 0.16], ["N", 0.1667, 0.8333, 0.16], ["N", 0.0, 0.0, 0.16], ["N", 0.1667, 0.3333, 0.16], ["N", 0.3333, 0.6667, 0.16], ["N", 0.3333, 0.1667, 0.16], ["N", 0.5, 0.5, 0.16], ["N", 0.6667, 0.8333, 0.16], ["N", 0.5, 0.0, 0.16], ["N", 0.6667, 0.3333, 0.16], ["N", 0.8333, 0.6667, 0.16], ["N", 0.8333, 0.1667, 0.16], ["Ga", 0.0, 0.5, 0.1972], ["Ga", 0.1667, 0.8333, 0.1972], ["Ga", 0.0, 0.0, 0.1972], ["Ga", 0.1667, 0.3333, 0.1972], ["Ga", 0.3333, 0.6667, 0.1972], ["Ga", 0.3333, 0.1667, 0.1972], ["Ga", 0.5, 0.5, 0.1972], ["Ga", 0.6667, 0.8333, 0.1972], ["Ga", 0.5, 0.0, 0.1972], ["Ga", 0.6667, 0.3333, 0.1972], ["Ga", 0.8333, 0.6667, 0.1972], ["Ga", 0.8333, 0.1667, 0.1972], ["N", 0.1667, 0.6667, 0.2093], ["N", 0.3333, 1.0, 0.2093], ["N", 0.1667, 0.1667, 0.2093], ["N", 0.3333, 0.5, 0.2093], ["N", 0.5, 0.8333, 0.2093], ["N", 0.5, 0.3333, 0.2093], ["N", 0.6667, 0.6667, 0.2093], ["N", 0.8333, 1.0, 0.2093], ["N", 0.6667, 0.1667, 0.2093], ["N", 0.8333, 0.5, 0.2093], ["N", 0.0, 0.8333, 0.2093], ["N", 1.0, 0.3333, 0.2093], ["H", 0.3333, 1.0, 0.2287], ["H", 0.1667, 0.1667, 0.2287], ["H", 0.3333, 0.5, 0.2287], ["H", 0.5, 0.8333, 0.2287], ["H", 0.6667, 0.6667, 0.2287], ["H", 0.6667, 0.1667, 0.2287], ["H", 0.8333, 0.5, 0.2287], ["H", 0.0, 0.8333, 0.2287], ["H", 1.0, 0.3333, 0.2287], ["O", 0.3271, 0.557, 0.6998], ["O", 0.8139, 0.8724, 0.6465], ["O", 0.748, 0.4069, 0.6615], ["O", 0.643, 0.0751, 0.7909], ["Al", 0.8265, 0.0126, 0.9535], ["O", 0.2546, 0.072, 0.6453], ["O", 0.1194, 0.9616, 0.9215], ["O", 0.868, 0.0301, 0.7488], ["N", 0.6175, 0.6361, 0.6842], ["O", 0.1738, 0.8217, 0.9645], ["O", 0.8735, 0.3947, 0.877], ["Ca", 0.2135, 0.8433, 0.7646], ["Ca", 0.0697, 0.4657, 0.7084], ["O", 0.5032, 0.5651, 0.8135], ["Al", 0.2403, 0.7257, 0.6597], ["N", 0.953, 0.95, 0.5717], ["Al", 0.9839, 0.5649, 0.8632], ["Ca", 0.9904, 0.1503, 0.5915], ["O", 0.6912, 0.1449, 0.7296], ["Al", 0.155, 0.0812, 0.946], ["Ca", 0.4771, 0.9733, 0.7129], ["Al", 0.9087, 0.5472, 0.6735], ["Ca", 0.7213, 0.5754, 0.7197], ["O", 0.9013, 0.6582, 0.8501], ["Al", 0.2, 0.681, 0.9534], ["O", 0.2413, 0.8302, 0.6344], ["O", 0.8849, 0.9053, 0.699], ["Ca", 0.7539, 0.5005, 0.5957], ["N", 0.2354, 0.0511, 0.8252], ["O", 0.4907, 0.2883, 0.7907], ["O", 0.511, 0.0544, 0.6318], ["Ca", 0.5091, 0.8257, 0.9378], ["Ca", 0.1577, 0.7097, 0.5989], ["O", 0.4271, 0.0364, 0.76], ["N", 0.9888, 0.0166, 0.9619], ["N", 0.9614, 0.3121, 0.7611], ["O", 0.3921, 0.6967, 0.6539], ["Ca", 0.9073, 0.4881, 0.9175], ["Ca", 0.6788, 0.2946, 0.7021], ["Ca", 0.5995, 0.4949, 0.65], ["Ca", 0.6179, 0.9328, 0.6477], ["Ca", 0.0539, 0.0897, 0.7203], ["O", 0.8227, 0.6531, 0.5644], ["O", 0.1886, 0.2036, 0.6868], ["Al", 0.8639, 0.1827, 0.7364], ["N", 0.5498, 0.3573, 0.7324], ["O", 0.6876, 0.8525, 0.9654], ["O", 0.2904, 0.8729, 0.6812], ["O", 0.7189, 0.3077, 0.6157], ["Ca", 0.6924, 0.1666, 0.8914], ["Ca", 0.0907, 0.7919, 0.708], ["O", 0.2838, 0.7473, 0.9246], ["Ca", 0.4408, 0.0799, 0.8099], ["O", 0.0316, 0.537, 0.9617], ["Ca", 0.8637, 0.1023, 0.7901], ["Ca", 0.9214, 0.8511, 0.7674], ["Ca", 0.6177, 0.0966, 0.5928], ["Ca", 0.378, 0.3797, 0.7067], ["Al", 0.6871, 0.1395, 0.9469], ["Al", 0.2214, 0.204, 0.6542], ["Al", 0.5044, 0.9395, 0.7739], ["Ca", 0.6935, 0.8565, 0.7274], ["O", 0.7366, 0.0368, 0.9268], ["O", 0.6128, 0.8809, 0.6056], ["O", 0.477, 0.9924, 0.8985], ["Al", 0.1412, 0.3456, 0.7719], ["O", 0.9136, 0.7106, 0.6706], ["O", 0.5769, 0.5535, 0.6079], ["O", 0.1413, 0.8265, 0.5659], ["O", 0.271, 0.361, 0.7479], ["Al", 0.3692, 0.0101, 0.6538], ["O", 0.3701, 0.847, 0.7974], ["O", 0.0526, 0.6663, 0.8919], ["N", 0.5032, 0.1675, 0.5574], ["O", 0.5259, 0.0209, 0.9619], ["O", 0.167, 0.6514, 0.8463], ["Al", 0.9789, 0.8022, 0.5761], ["Ca", 0.4376, 0.672, 0.6082], ["Ca", 0.0213, 0.536, 0.7691], ["O", 0.8133, 0.6292, 0.9206], ["O", 0.7785, 0.1673, 0.6527], ["Ca", 0.9415, 0.3603, 0.6316], ["O", 0.7082, 0.6876, 0.7531], ["Ca", 0.5292, 0.4927, 0.7699], ["N", 0.1357, 0.2274, 0.7972], ["Ca", 0.9517, 0.7776, 0.9488], ["O", 0.3415, 0.6725, 0.9669], ["O", 0.6937, 0.2765, 0.9298], ["Ca", 0.3407, 0.9842, 0.9315], ["O", 0.0277, 0.4987, 0.57], ["O", 0.1605, 0.6726, 0.7353], ["O", 0.8258, 0.1639, 0.9674], ["Ca", 0.0488, 0.8724, 0.6399], ["O", 0.2184, 0.529, 0.7803], ["N", 0.6694, 0.5027, 0.9769], ["Ca", 0.76, 0.8041, 0.6043], ["Ca", 0.3332, 0.6426, 0.8136], ["Ca", 0.3311, 0.1796, 0.7565], ["O", 0.9524, 0.7285, 0.6071], ["Ca", 0.9406, 0.7773, 0.8885], ["O", 0.9559, 0.2293, 0.7074], ["Al", 0.796, 0.781, 0.6752], ["O", 0.889, 0.5204, 0.7071], ["N", 0.1965, 0.3351, 0.5714], ["Ca", 0.2791, 0.7832, 0.8828], ["Ca", 0.9277, 0.1085, 0.67], ["O", 0.1903, 0.5204, 0.6124], ["N", 0.0748, 0.5553, 0.6646], ["Ca", 0.3542, 0.3192, 0.818], ["O", 0.32, 0.6508, 0.5694], ["Al", 0.6498, 0.2179, 0.6469], ["Al", 0.0868, 0.0627, 0.8131], ["Ca", 0.2258, 0.4567, 0.6538], ["Ca", 0.3301, 0.62, 0.7425], ["N", 0.3322, 0.1857, 0.9583], ["Al", 0.4793, 0.6861, 0.6835], ["O", 0.5172, 0.148, 0.674], ["O", 0.5671, 0.8634, 0.692], ["Ca", 0.5788, 0.3922, 0.9403], ["O", 0.0077, 0.7159, 0.7853], ["N", 0.9083, 0.9183, 0.8101], ["O", 0.5025, 0.8347, 0.7492], ["O", 0.3745, 0.369, 0.6474], ["N", 0.0875, 0.2205, 0.6349], ["O", 0.1302, 0.9553, 0.7405], ["Al", 0.1746, 0.4826, 0.5796], ["Ca", 0.7504, 0.6928, 0.8209], ["Ca", 0.0928, 0.7983, 0.8234], ["Ca", 0.3444, 0.3314, 0.6044], ["Ca", 0.6387, 0.2451, 0.7627], ["O", 0.8142, 0.1573, 0.569]]}, "definitions": "The barrier for holes is the channel's valence edge less the insulator's, and that for electrons is the insulator's conduction edge less the channel's. By our own rule, the glass's valence edge passes over one filled level for every 20 anions, which in oxides usually puts it 0.2 to 0.7 eV under the highest, and with nitrogen can put it further. Its conduction edge passes over up to as many empty levels that are spread over fewer than ten atoms.", "run_times": ["r²SCAN and HSE06 on the channel's crystal (4 atoms): 11 s on 16 vCPUs (Intel Xeon).", "melt, quench and vibrations of the glass with PET-MAD, 6 runs (117 atoms): 1,423 to 1,613 s each on 4 vCPUs (AMD EPYC).", "r²SCAN relaxation of the glass in the DFT code, 6 runs (117 atoms): 205 to 832 s each on 16 vCPUs (AMD EPYC, Intel Xeon).", "levels of the glass in the DFT code, once with HSE06 and twice with dielectric-dependent PBE0, 6 runs (117 atoms): 397 to 1,168 s each on 16 vCPUs (Intel Xeon).", "melt and quench of the insulator on the channel with PET-MAD, 10 runs (299 atoms): 683 to 2,043 s each on 16 vCPUs (AMD EPYC).", "r²SCAN relaxation of the stack in the DFT code, 10 runs (389 atoms): 645 to 1,623 s each on 16 vCPUs (AMD EPYC, Intel Xeon)."]}